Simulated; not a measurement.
{"material": "amorphous Be₀.₇Ga₀.₃O₁.₁₅ on GaN", "family": "amorphous insulators on GaN and silicon carbide", "design": {"channel": "GaN", "host": "Be", "guest": "Ga", "share": 0.3, "nitrogen": 0}, "what": "one periodic stack of amorphous Be₀.₇Ga₀.₃O₁.₁₅ and GaN(0001), with two interfaces", "formula": "Be47Ga140H18N120O86", "method": "Quenched from the melt with the learned potential PET-MAD, and partly relaxed in r²SCAN with the channel's inner planes held. The barriers use this stack's line-up, HSE06 edges for the channel, and dielectric-dependent PBE0 edges for the vibrating glass. The channel is two mirrored halves, whose backs are capped with hydrogen and face each other across a gap.", "check_against_measurements": {"summary": "Barriers for holes were compared with 18 photoemission values from three groups, mostly of simple oxides on GaN. A change of insulator within one group's values was 0.63 eV off, against 1.03 eV for predicting no change, but among the metal oxides alone it was hardly better than predicting no change. Barriers for electrons failed the same check (1.6 eV off, no better than no change), and oxynitrides, the interface's own dipole and the other properties are unchecked.", "properties": {"barrier for holes": {"bar": "missed, with an error in a change of 0.63 eV, where 0.5 was allowed and predicting no change gives 1.03", "least_change_taken_as_resolved": "0.65 eV"}}, "failed": {"barrier for electrons": "an error in a change of 1.63 eV, against a bar of 0.50 and 1.60 for predicting no change"}}, "known_limit": "Against 12 measured cases on GaN and SiC, ten of this method's conduction edges were within about 0.8 eV, as often high as low. MgO's was about 3 eV too low, and that of an oxide of Al and Ti 1.5 eV too high. So a change in the barrier for electrons between insulators was no better than predicting none.", "caveats": ["By our own rule, a cell is partly crystallised if its cations' strongest Bragg peak is over half a perfect crystal's. Glassy ones have 0.15 to 0.4 of it, and some lie between.", "The hybrid's gaps of these glasses can miss those of real films by about 2 eV either way. Silica's is 9.9 eV against a measured 8.9 (Afanas'ev and Stesmans, 2000), and MgO's barriers on GaN are 2.3 eV for holes and 0.1 for electrons, against a measured 1.2 and 2.8 (Supardan and colleagues, 2019)."], "quench_ps": 14.4, "partly_crystallised": false, "strongest_bragg_peak_of_the_cations": 0.16, "barriers_ev": {"electrons": 1.324, "holes": 2.005}, "r2scan_gap_at_one_k_point_ev": 2.32, "largest_force_left_ev_angstrom": 0.058, "structure_from_learned_potential": {"lattice_angstrom": [[9.567, 5.524, 0.0], [-9.567, 5.524, 0.0], [0.0, 0.0, 45.152]], "sites_fractional": [["Ga", 0.9919, 0.4909, 0.6211], ["Ga", 0.1635, 0.83, 0.6189], ["Ga", 0.0034, 0.9984, 0.6221], ["Ga", 0.1704, 0.3275, 0.6228], ["Ga", 0.3323, 0.6675, 0.6235], ["Ga", 0.3335, 0.1623, 0.6209], ["Ga", 0.4997, 0.502, 0.6222], ["Ga", 0.6656, 0.8289, 0.6218], ["Ga", 0.5044, 0.003, 0.6185], ["Ga", 0.6701, 0.3463, 0.622], ["Ga", 0.8376, 0.6708, 0.6202], ["Ga", 0.8357, 0.1649, 0.6205], ["N", 0.1633, 0.6599, 0.6084], ["N", 0.3347, 0.9972, 0.6062], ["N", 0.1688, 0.1642, 0.6067], ["N", 0.3318, 0.5001, 0.6085], ["N", 0.5008, 0.8326, 0.6074], ["N", 0.4972, 0.3329, 0.6078], ["N", 0.6665, 0.6639, 0.6068], ["N", 0.8334, 0.996, 0.608], ["N", 0.6717, 0.1755, 0.6079], ["N", 0.836, 0.5052, 0.6059], ["N", 0.0018, 0.8352, 0.6052], ["N", 0.0049, 0.3297, 0.6074], ["Ga", 0.1665, 0.6651, 0.5644], ["Ga", 0.3332, 0.0001, 0.5633], ["Ga", 0.1666, 0.1663, 0.564], ["Ga", 0.3329, 0.4998, 0.5648], ["Ga", 0.5, 0.8323, 0.5641], ["Ga", 0.4996, 0.3335, 0.5643], ["Ga", 0.6666, 0.666, 0.564], ["Ga", 0.8336, 0.9988, 0.5644], ["Ga", 0.668, 0.1689, 0.5641], ["Ga", 0.8338, 0.501, 0.5635], ["Ga", 0.9999, 0.8338, 0.5631], ["Ga", 0.0014, 0.3329, 0.5642], ["N", 0.0, 0.5, 0.5497], ["N", 0.1667, 0.8333, 0.5497], ["N", 0.0, 0.0, 0.5497], ["N", 0.1667, 0.3333, 0.5497], ["N", 0.3333, 0.6667, 0.5497], ["N", 0.3333, 0.1667, 0.5497], ["N", 0.5, 0.5, 0.5497], ["N", 0.6667, 0.8333, 0.5497], ["N", 0.5, 0.0, 0.5497], ["N", 0.6667, 0.3333, 0.5497], ["N", 0.8333, 0.6667, 0.5497], ["N", 0.8333, 0.1667, 0.5497], ["Ga", 0.0, 0.5, 0.5064], ["Ga", 0.1667, 0.8333, 0.5064], ["Ga", 0.0, 0.0, 0.5064], ["Ga", 0.1667, 0.3333, 0.5064], ["Ga", 0.3333, 0.6667, 0.5064], ["Ga", 0.3333, 0.1667, 0.5064], ["Ga", 0.5, 0.5, 0.5064], ["Ga", 0.6667, 0.8333, 0.5064], ["Ga", 0.5, 0.0, 0.5064], ["Ga", 0.6667, 0.3333, 0.5064], ["Ga", 0.8333, 0.6667, 0.5064], ["Ga", 0.8333, 0.1667, 0.5064], ["N", 0.1667, 0.6667, 0.4922], ["N", 0.3333, 1.0, 0.4922], ["N", 0.1667, 0.1667, 0.4922], ["N", 0.3333, 0.5, 0.4922], ["N", 0.5, 0.8333, 0.4922], ["N", 0.5, 0.3333, 0.4922], ["N", 0.6667, 0.6667, 0.4922], ["N", 0.8333, 1.0, 0.4922], ["N", 0.6667, 0.1667, 0.4922], ["N", 0.8333, 0.5, 0.4922], ["N", 0.0, 0.8333, 0.4922], ["N", 1.0, 0.3333, 0.4922], ["Ga", 0.1667, 0.6667, 0.4488], ["Ga", 0.3333, 1.0, 0.4488], ["Ga", 0.1667, 0.1667, 0.4488], ["Ga", 0.3333, 0.5, 0.4488], ["Ga", 0.5, 0.8333, 0.4488], ["Ga", 0.5, 0.3333, 0.4488], ["Ga", 0.6667, 0.6667, 0.4488], ["Ga", 0.8333, 1.0, 0.4488], ["Ga", 0.6667, 0.1667, 0.4488], ["Ga", 0.8333, 0.5, 0.4488], ["Ga", 0.0, 0.8333, 0.4488], ["Ga", 1.0, 0.3333, 0.4488], ["N", 0.0, 0.5, 0.4347], ["N", 0.1667, 0.8333, 0.4347], ["N", 0.0, 0.0, 0.4347], ["N", 0.1667, 0.3333, 0.4347], ["N", 0.3333, 0.6667, 0.4347], ["N", 0.3333, 0.1667, 0.4347], ["N", 0.5, 0.5, 0.4347], ["N", 0.6667, 0.8333, 0.4347], ["N", 0.5, 0.0, 0.4347], ["N", 0.6667, 0.3333, 0.4347], ["N", 0.8333, 0.6667, 0.4347], ["N", 0.8333, 0.1667, 0.4347], ["Ga", 0.0, 0.5, 0.3913], ["Ga", 0.1667, 0.8333, 0.3913], ["Ga", 0.0, 0.0, 0.3913], ["Ga", 0.1667, 0.3333, 0.3913], ["Ga", 0.3333, 0.6667, 0.3913], ["Ga", 0.3333, 0.1667, 0.3913], ["Ga", 0.5, 0.5, 0.3913], ["Ga", 0.6667, 0.8333, 0.3913], ["Ga", 0.5, 0.0, 0.3913], ["Ga", 0.6667, 0.3333, 0.3913], ["Ga", 0.8333, 0.6667, 0.3913], ["Ga", 0.8333, 0.1667, 0.3913], ["N", 0.1667, 0.6667, 0.3771], ["N", 0.3333, 1.0, 0.3771], ["N", 0.1667, 0.1667, 0.3771], ["N", 0.3333, 0.5, 0.3771], ["N", 0.5, 0.8333, 0.3771], ["N", 0.5, 0.3333, 0.3771], ["N", 0.6667, 0.6667, 0.3771], ["N", 0.8333, 1.0, 0.3771], ["N", 0.6667, 0.1667, 0.3771], ["N", 0.8333, 0.5, 0.3771], ["N", 0.0, 0.8333, 0.3771], ["N", 1.0, 0.3333, 0.3771], ["H", 0.3333, 1.0, 0.3546], ["H", 0.1667, 0.1667, 0.3546], ["H", 0.3333, 0.5, 0.3546], ["H", 0.5, 0.8333, 0.3546], ["H", 0.6667, 0.6667, 0.3546], ["H", 0.6667, 0.1667, 0.3546], ["H", 0.8333, 0.5, 0.3546], ["H", 0.0, 0.8333, 0.3546], ["H", 1.0, 0.3333, 0.3546], ["Ga", 0.0013, 0.5054, 0.0005], ["Ga", 0.168, 0.8345, 0.001], ["Ga", 0.9955, 0.9955, 0.9985], ["Ga", 0.1606, 0.3278, 0.9998], ["Ga", 0.3311, 0.6644, 0.0017], ["Ga", 0.3304, 0.1609, 0.0028], ["Ga", 0.4932, 0.4898, 0.0035], ["Ga", 0.6592, 0.8245, 0.9996], ["Ga", 0.4982, 0.0036, 0.9984], ["Ga", 0.6746, 0.333, 0.9975], ["Ga", 0.8279, 0.661, 0.0015], ["Ga", 0.8336, 0.1653, 0.999], ["N", 0.1677, 0.6679, 0.0154], ["N", 0.3329, 0.9978, 0.0159], ["N", 0.1608, 0.162, 0.0147], ["N", 0.3272, 0.4945, 0.0145], ["N", 0.4986, 0.8353, 0.0134], ["N", 0.5039, 0.327, 0.0142], ["N", 0.661, 0.6611, 0.0151], ["N", 0.8275, 0.9942, 0.0129], ["N", 0.6684, 0.1656, 0.0132], ["N", 0.833, 0.4984, 0.0152], ["N", 0.9967, 0.8307, 0.0131], ["N", 0.9988, 0.3351, 0.0134], ["Ga", 0.1666, 0.6669, 0.058], ["Ga", 0.3338, 0.9994, 0.0582], ["Ga", 0.1654, 0.1659, 0.0576], ["Ga", 0.3318, 0.4991, 0.0579], ["Ga", 0.5004, 0.8347, 0.057], ["Ga", 0.5017, 0.3319, 0.0576], ["Ga", 0.6665, 0.6667, 0.0581], ["Ga", 0.8326, 0.9994, 0.0568], ["Ga", 0.6669, 0.1668, 0.0567], ["Ga", 0.8329, 0.4991, 0.0577], ["Ga", 1.0, 0.8336, 0.0571], ["Ga", 0.9998, 0.3337, 0.0571], ["N", 0.0, 0.5, 0.0717], ["N", 0.1667, 0.8333, 0.0717], ["N", 0.0, 0.0, 0.0717], ["N", 0.1667, 0.3333, 0.0717], ["N", 0.3333, 0.6667, 0.0717], ["N", 0.3333, 0.1667, 0.0717], ["N", 0.5, 0.5, 0.0717], ["N", 0.6667, 0.8333, 0.0717], ["N", 0.5, 0.0, 0.0717], ["N", 0.6667, 0.3333, 0.0717], ["N", 0.8333, 0.6667, 0.0717], ["N", 0.8333, 0.1667, 0.0717], ["Ga", 0.0, 0.5, 0.115], ["Ga", 0.1667, 0.8333, 0.115], ["Ga", 0.0, 0.0, 0.115], ["Ga", 0.1667, 0.3333, 0.115], ["Ga", 0.3333, 0.6667, 0.115], ["Ga", 0.3333, 0.1667, 0.115], ["Ga", 0.5, 0.5, 0.115], ["Ga", 0.6667, 0.8333, 0.115], ["Ga", 0.5, 0.0, 0.115], ["Ga", 0.6667, 0.3333, 0.115], ["Ga", 0.8333, 0.6667, 0.115], ["Ga", 0.8333, 0.1667, 0.115], ["N", 0.1667, 0.6667, 0.1292], ["N", 0.3333, 1.0, 0.1292], ["N", 0.1667, 0.1667, 0.1292], ["N", 0.3333, 0.5, 0.1292], ["N", 0.5, 0.8333, 0.1292], ["N", 0.5, 0.3333, 0.1292], ["N", 0.6667, 0.6667, 0.1292], ["N", 0.8333, 1.0, 0.1292], ["N", 0.6667, 0.1667, 0.1292], ["N", 0.8333, 0.5, 0.1292], ["N", 0.0, 0.8333, 0.1292], ["N", 1.0, 0.3333, 0.1292], ["Ga", 0.1667, 0.6667, 0.1726], ["Ga", 0.3333, 1.0, 0.1726], ["Ga", 0.1667, 0.1667, 0.1726], ["Ga", 0.3333, 0.5, 0.1726], ["Ga", 0.5, 0.8333, 0.1726], ["Ga", 0.5, 0.3333, 0.1726], ["Ga", 0.6667, 0.6667, 0.1726], ["Ga", 0.8333, 1.0, 0.1726], ["Ga", 0.6667, 0.1667, 0.1726], ["Ga", 0.8333, 0.5, 0.1726], ["Ga", 0.0, 0.8333, 0.1726], ["Ga", 1.0, 0.3333, 0.1726], ["N", 0.0, 0.5, 0.1867], ["N", 0.1667, 0.8333, 0.1867], ["N", 0.0, 0.0, 0.1867], ["N", 0.1667, 0.3333, 0.1867], ["N", 0.3333, 0.6667, 0.1867], ["N", 0.3333, 0.1667, 0.1867], ["N", 0.5, 0.5, 0.1867], ["N", 0.6667, 0.8333, 0.1867], ["N", 0.5, 0.0, 0.1867], ["N", 0.6667, 0.3333, 0.1867], ["N", 0.8333, 0.6667, 0.1867], ["N", 0.8333, 0.1667, 0.1867], ["Ga", 0.0, 0.5, 0.2301], ["Ga", 0.1667, 0.8333, 0.2301], ["Ga", 0.0, 0.0, 0.2301], ["Ga", 0.1667, 0.3333, 0.2301], ["Ga", 0.3333, 0.6667, 0.2301], ["Ga", 0.3333, 0.1667, 0.2301], ["Ga", 0.5, 0.5, 0.2301], ["Ga", 0.6667, 0.8333, 0.2301], ["Ga", 0.5, 0.0, 0.2301], ["Ga", 0.6667, 0.3333, 0.2301], ["Ga", 0.8333, 0.6667, 0.2301], ["Ga", 0.8333, 0.1667, 0.2301], ["N", 0.1667, 0.6667, 0.2443], ["N", 0.3333, 1.0, 0.2443], ["N", 0.1667, 0.1667, 0.2443], ["N", 0.3333, 0.5, 0.2443], ["N", 0.5, 0.8333, 0.2443], ["N", 0.5, 0.3333, 0.2443], ["N", 0.6667, 0.6667, 0.2443], ["N", 0.8333, 1.0, 0.2443], ["N", 0.6667, 0.1667, 0.2443], ["N", 0.8333, 0.5, 0.2443], ["N", 0.0, 0.8333, 0.2443], ["N", 1.0, 0.3333, 0.2443], ["H", 0.3333, 1.0, 0.2669], ["H", 0.1667, 0.1667, 0.2669], ["H", 0.3333, 0.5, 0.2669], ["H", 0.5, 0.8333, 0.2669], ["H", 0.6667, 0.6667, 0.2669], ["H", 0.6667, 0.1667, 0.2669], ["H", 0.8333, 0.5, 0.2669], ["H", 0.0, 0.8333, 0.2669], ["H", 1.0, 0.3333, 0.2669], ["O", 0.6673, 0.7904, 0.7647], ["Be", 0.8688, 0.6522, 0.8319], ["Be", 0.8758, 0.9212, 0.8214], ["O", 0.4356, 0.7658, 0.8698], ["Be", 0.3882, 0.8188, 0.8344], ["O", 0.0303, 0.3556, 0.7013], ["O", 0.6536, 0.2474, 0.8523], ["Be", 0.4797, 0.997, 0.9248], ["O", 0.5765, 0.0421, 0.8833], ["Ga", 0.7289, 0.6751, 0.7823], ["O", 0.1492, 0.2914, 0.9583], ["Be", 0.4997, 0.7101, 0.8464], ["Ga", 0.6681, 0.0911, 0.6816], ["Be", 0.3272, 0.0175, 0.9494], ["Ga", 0.9955, 0.5989, 0.8858], ["Be", 0.0231, 0.8495, 0.672], ["Be", 0.9324, 0.303, 0.6743], ["O", 0.5033, 0.0177, 0.6598], ["O", 0.1744, 0.6788, 0.9032], ["Be", 0.2795, 0.7229, 0.8761], ["O", 0.8604, 0.5333, 0.9136], ["O", 0.2304, 0.7443, 0.846], ["Be", 0.589, 0.5295, 0.8345], ["O", 0.9857, 0.7334, 0.8606], ["O", 0.4652, 0.8796, 0.7612], ["Be", 0.8634, 0.1962, 0.8203], ["Be", 0.5604, 0.4296, 0.6769], ["O", 0.647, 0.9799, 0.7135], ["Ga", 0.491, 0.7418, 0.7788], ["Be", 0.3515, 0.5713, 0.7291], ["O", 0.229, 0.6325, 0.7244], ["Be", 0.3526, 0.735, 0.6965], ["O", 0.203, 0.8591, 0.9605], ["O", 0.0282, 0.8369, 0.7088], ["O", 0.9226, 0.9496, 0.854], ["O", 0.04, 0.9988, 0.6622], ["Be", 0.4118, 0.475, 0.7859], ["Be", 0.6555, 0.2569, 0.8182], ["O", 0.3802, 0.1054, 0.8576], ["O", 0.3319, 0.3019, 0.9061], ["Be", 0.6625, 0.3869, 0.8625], ["O", 0.0964, 0.9971, 0.7696], ["Be", 0.174, 0.1392, 0.6733], ["O", 0.7899, 0.6223, 0.9613], ["O", 0.3899, 0.5672, 0.7623], ["Be", 0.3055, 0.0492, 0.8877], ["Be", 0.026, 0.3392, 0.8548], ["O", 0.4851, 0.0426, 0.9595], ["Ga", 0.7056, 0.7354, 0.8862], ["Ga", 0.8732, 0.6714, 0.7208], ["Be", 0.4925, 0.6613, 0.6747], ["Be", 0.4889, 0.4086, 0.89], ["Ga", 0.6756, 0.8283, 0.7231], ["O", 0.8342, 0.1506, 0.6621], ["O", 0.4785, 0.7007, 0.7099], ["O", 0.6974, 0.8974, 0.8912], ["O", 0.5199, 0.3524, 0.7074], ["O", 0.3215, 0.1382, 0.6625], ["O", 0.8453, 0.7706, 0.8131], ["Be", 0.4453, 0.1841, 0.7703], ["O", 0.5637, 0.5361, 0.7989], ["O", 0.2838, 0.4076, 0.8078], ["O", 0.1304, 0.7639, 0.7676], ["Be", 0.5122, 0.0779, 0.856], ["O", 0.3506, 0.0128, 0.9151], ["O", 0.471, 0.4571, 0.9625], ["O", 0.337, 0.0186, 0.7765], ["O", 0.4448, 0.7305, 0.817], ["Be", 0.9914, 0.4841, 0.827], ["Be", 0.1079, 0.7601, 0.8335], ["O", 0.4751, 0.979, 0.8272], ["Ga", 0.3477, 0.3027, 0.7234], ["Ga", 0.6079, 0.0555, 0.7463], ["O", 0.7263, 0.5161, 0.8419], ["O", 0.5053, 0.2164, 0.8063], ["Be", 0.9418, 0.9512, 0.9262], ["O", 0.6498, 0.7913, 0.6625], ["Be", 0.476, 0.7632, 0.9464], ["O", 0.8611, 0.0489, 0.8067], ["O", 0.3262, 0.67, 0.9604], ["O", 0.6051, 0.3705, 0.8942], ["O", 0.1521, 0.0189, 0.8779], ["Ga", 0.186, 0.6976, 0.9439], ["O", 0.9802, 0.6102, 0.8133], ["Be", 0.1708, 0.913, 0.7844], ["O", 0.6069, 0.7578, 0.9601], ["Ga", 0.629, 0.6088, 0.9458], ["O", 0.7473, 0.359, 0.9581], ["O", 0.8679, 0.7274, 0.6596], ["O", 0.0231, 0.3581, 0.8182], ["O", 0.502, 0.5198, 0.6637], ["O", 0.4827, 0.8596, 0.923], ["Be", 0.7477, 0.7377, 0.6739], ["O", 0.8481, 0.6356, 0.761], ["O", 0.9615, 0.4661, 0.7622], ["O", 0.1683, 0.2834, 0.6631], ["O", 0.2498, 0.1768, 0.8247], ["Be", 0.216, 0.0324, 0.8416], ["O", 0.9709, 0.0063, 0.9579], ["O", 0.7817, 0.2677, 0.8037], ["O", 0.1571, 0.9077, 0.82], ["O", 0.8822, 0.9813, 0.7345], ["Be", 0.5977, 0.2743, 0.7168], ["O", 0.5527, 0.1883, 0.7458], ["Ga", 0.2026, 0.1754, 0.7847], ["O", 0.6102, 0.6694, 0.851], ["O", 0.0146, 0.5657, 0.9613], ["O", 0.7341, 0.7081, 0.7079], ["Be", 0.9926, 0.1614, 0.9476], ["Ga", 0.3258, 0.9772, 0.675], ["O", 0.3085, 0.1446, 0.9621], ["Be", 0.416, 0.2349, 0.8349], ["Be", 0.1669, 0.358, 0.6922], ["Be", 0.5491, 0.8902, 0.8913], ["Be", 0.9828, 0.6188, 0.7766], ["Ga", 0.0512, 0.9885, 0.7294], ["Be", 0.7931, 0.257, 0.9419], ["Be", 0.7184, 0.1891, 0.8783], ["Ga", 0.1602, 0.1918, 0.8879], ["Ga", 0.8568, 0.0415, 0.8768], ["Be", 0.8624, 0.5309, 0.9485], ["O", 0.2902, 0.4249, 0.7138], ["O", 0.3563, 0.6754, 0.6642], ["Be", 0.8464, 0.3156, 0.7724], ["Ga", 0.3168, 0.3013, 0.9463], ["O", 0.7059, 0.262, 0.6973], ["O", 0.8595, 0.1886, 0.8579], ["O", 0.4488, 0.3844, 0.851], ["O", 0.3474, 0.8834, 0.7068], ["O", 0.9906, 0.1099, 0.9097], ["O", 0.3701, 0.2792, 0.7638], ["Be", 0.2842, 0.3387, 0.8379], ["O", 0.9964, 0.4675, 0.8611], ["O", 0.1559, 0.311, 0.861], ["Ga", 0.0317, 0.497, 0.7234], ["Ga", 0.901, 0.0917, 0.7665], ["Ga", 0.2826, 0.815, 0.7446], ["O", 0.1586, 0.8378, 0.6597], ["O", 0.797, 0.1737, 0.7553], ["O", 0.8901, 0.8278, 0.9042], ["O", 0.5762, 0.5816, 0.9072], ["Be", 0.8006, 0.4187, 0.6791], ["Be", 0.4232, 0.0421, 0.8049], ["Be", 0.729, 0.3803, 0.9117], ["O", 0.0847, 0.2422, 0.773], ["Be", 0.9891, 0.8749, 0.8743], ["O", 0.8951, 0.53, 0.7057], ["O", 0.1921, 0.1402, 0.7098], ["O", 0.9163, 0.4157, 0.6577], ["Be", 0.1332, 0.3577, 0.7975], ["O", 0.7711, 0.2642, 0.9088], ["O", 0.6783, 0.4208, 0.6599], ["O", 0.8651, 0.1848, 0.9579]]}, "structure_after_r2scan": {"lattice_angstrom": [[9.567, 5.524, 0.0], [-9.567, 5.524, 0.0], [0.0, 0.0, 45.152]], "sites_fractional": [["Ga", 0.9927, 0.4927, 0.6211], ["Ga", 0.1642, 0.8315, 0.6192], ["Ga", 0.0043, 0.0003, 0.622], ["Ga", 0.1711, 0.3295, 0.6229], ["Ga", 0.3332, 0.6695, 0.6238], ["Ga", 0.3342, 0.164, 0.621], ["Ga", 0.5004, 0.5039, 0.6224], ["Ga", 0.6664, 0.8306, 0.6219], ["Ga", 0.5051, 0.0047, 0.6188], ["Ga", 0.6708, 0.3482, 0.6221], ["Ga", 0.8382, 0.6726, 0.6204], ["Ga", 0.8365, 0.1667, 0.6206], ["N", 0.1641, 0.6617, 0.6086], ["N", 0.3353, 0.9987, 0.6063], ["N", 0.1697, 0.1663, 0.6067], ["N", 0.3327, 0.5021, 0.6087], ["N", 0.5016, 0.8345, 0.6075], ["N", 0.4981, 0.3348, 0.6079], ["N", 0.6674, 0.6659, 0.6068], ["N", 0.8342, 0.9977, 0.6081], ["N", 0.6724, 0.177, 0.608], ["N", 0.8366, 0.5068, 0.6059], ["N", 0.0028, 0.8368, 0.6052], ["N", 0.0054, 0.3313, 0.6075], ["Ga", 0.1665, 0.6654, 0.5645], ["Ga", 0.3333, 0.0002, 0.5634], ["Ga", 0.1668, 0.1667, 0.564], ["Ga", 0.333, 0.5, 0.5649], ["Ga", 0.5001, 0.8326, 0.5642], ["Ga", 0.4997, 0.3338, 0.5644], ["Ga", 0.6668, 0.6663, 0.564], ["Ga", 0.8336, 0.999, 0.5644], ["Ga", 0.668, 0.1692, 0.5641], ["Ga", 0.8338, 0.5013, 0.5635], ["Ga", 0.9999, 0.8339, 0.5632], ["Ga", 0.0016, 0.3332, 0.5642], ["N", 0.0, 0.5, 0.5497], ["N", 0.1667, 0.8333, 0.5497], ["N", 0.0, 0.0, 0.5497], ["N", 0.1667, 0.3333, 0.5497], ["N", 0.3333, 0.6667, 0.5497], ["N", 0.3333, 0.1667, 0.5497], ["N", 0.5, 0.5, 0.5497], ["N", 0.6667, 0.8333, 0.5497], ["N", 0.5, 0.0, 0.5497], ["N", 0.6667, 0.3333, 0.5497], ["N", 0.8333, 0.6667, 0.5497], ["N", 0.8333, 0.1667, 0.5497], ["Ga", 0.0, 0.5, 0.5064], ["Ga", 0.1667, 0.8333, 0.5064], ["Ga", 0.0, 0.0, 0.5064], ["Ga", 0.1667, 0.3333, 0.5064], ["Ga", 0.3333, 0.6667, 0.5064], ["Ga", 0.3333, 0.1667, 0.5064], ["Ga", 0.5, 0.5, 0.5064], ["Ga", 0.6667, 0.8333, 0.5064], ["Ga", 0.5, 0.0, 0.5064], ["Ga", 0.6667, 0.3333, 0.5064], ["Ga", 0.8333, 0.6667, 0.5064], ["Ga", 0.8333, 0.1667, 0.5064], ["N", 0.1667, 0.6667, 0.4922], ["N", 0.3333, 1.0, 0.4922], ["N", 0.1667, 0.1667, 0.4922], ["N", 0.3333, 0.5, 0.4922], ["N", 0.5, 0.8333, 0.4922], ["N", 0.5, 0.3333, 0.4922], ["N", 0.6667, 0.6667, 0.4922], ["N", 0.8333, 1.0, 0.4922], ["N", 0.6667, 0.1667, 0.4922], ["N", 0.8333, 0.5, 0.4922], ["N", 0.0, 0.8333, 0.4922], ["N", 1.0, 0.3333, 0.4922], ["Ga", 0.1667, 0.6667, 0.4488], ["Ga", 0.3333, 1.0, 0.4488], ["Ga", 0.1667, 0.1667, 0.4488], ["Ga", 0.3333, 0.5, 0.4488], ["Ga", 0.5, 0.8333, 0.4488], ["Ga", 0.5, 0.3333, 0.4488], ["Ga", 0.6667, 0.6667, 0.4488], ["Ga", 0.8333, 1.0, 0.4488], ["Ga", 0.6667, 0.1667, 0.4488], ["Ga", 0.8333, 0.5, 0.4488], ["Ga", 0.0, 0.8333, 0.4488], ["Ga", 1.0, 0.3333, 0.4488], ["N", 0.0, 0.5, 0.4347], ["N", 0.1667, 0.8333, 0.4347], ["N", 0.0, 0.0, 0.4347], ["N", 0.1667, 0.3333, 0.4347], ["N", 0.3333, 0.6667, 0.4347], ["N", 0.3333, 0.1667, 0.4347], ["N", 0.5, 0.5, 0.4347], ["N", 0.6667, 0.8333, 0.4347], ["N", 0.5, 0.0, 0.4347], ["N", 0.6667, 0.3333, 0.4347], ["N", 0.8333, 0.6667, 0.4347], ["N", 0.8333, 0.1667, 0.4347], ["Ga", 0.0, 0.5, 0.3913], ["Ga", 0.1667, 0.8333, 0.3913], ["Ga", 0.0, 0.0, 0.3913], ["Ga", 0.1667, 0.3333, 0.3913], ["Ga", 0.3333, 0.6667, 0.3913], ["Ga", 0.3333, 0.1667, 0.3913], ["Ga", 0.5, 0.5, 0.3913], ["Ga", 0.6667, 0.8333, 0.3913], ["Ga", 0.5, 0.0, 0.3913], ["Ga", 0.6667, 0.3333, 0.3913], ["Ga", 0.8333, 0.6667, 0.3913], ["Ga", 0.8333, 0.1667, 0.3913], ["N", 0.1667, 0.6667, 0.3771], ["N", 0.3333, 1.0, 0.3771], ["N", 0.1667, 0.1667, 0.3771], ["N", 0.3333, 0.5, 0.3771], ["N", 0.5, 0.8333, 0.3771], ["N", 0.5, 0.3333, 0.3771], ["N", 0.6667, 0.6667, 0.3771], ["N", 0.8333, 1.0, 0.3771], ["N", 0.6667, 0.1667, 0.3771], ["N", 0.8333, 0.5, 0.3771], ["N", 0.0, 0.8333, 0.3771], ["N", 1.0, 0.3333, 0.3771], ["H", 0.3333, 1.0, 0.3546], ["H", 0.1667, 0.1667, 0.3546], ["H", 0.3333, 0.5, 0.3546], ["H", 0.5, 0.8333, 0.3546], ["H", 0.6667, 0.6667, 0.3546], ["H", 0.6667, 0.1667, 0.3546], ["H", 0.8333, 0.5, 0.3546], ["H", 0.0, 0.8333, 0.3546], ["H", 1.0, 0.3333, 0.3546], ["Ga", 0.0013, 0.5068, 0.0003], ["Ga", 0.1684, 0.8356, 0.0008], ["Ga", 0.9958, 0.9972, 0.9983], ["Ga", 0.1607, 0.3291, 0.9997], ["Ga", 0.3308, 0.6653, 0.0014], ["Ga", 0.3303, 0.1621, 0.0026], ["Ga", 0.4934, 0.4911, 0.0033], ["Ga", 0.659, 0.8259, 0.9994], ["Ga", 0.4983, 0.0057, 0.9978], ["Ga", 0.6745, 0.3346, 0.9973], ["Ga", 0.8279, 0.6626, 0.0014], ["Ga", 0.8335, 0.1665, 0.9988], ["N", 0.1677, 0.669, 0.0153], ["N", 0.3333, 0.9993, 0.0157], ["N", 0.161, 0.1633, 0.0146], ["N", 0.3276, 0.4957, 0.0144], ["N", 0.4984, 0.8367, 0.0132], ["N", 0.5039, 0.3283, 0.0142], ["N", 0.6609, 0.6624, 0.015], ["N", 0.8276, 0.9956, 0.0129], ["N", 0.6686, 0.1672, 0.013], ["N", 0.8331, 0.4998, 0.0151], ["N", 0.9971, 0.8322, 0.013], ["N", 0.999, 0.3364, 0.0133], ["Ga", 0.1665, 0.667, 0.0579], ["Ga", 0.334, 0.9996, 0.058], ["Ga", 0.1654, 0.166, 0.0576], ["Ga", 0.3317, 0.4992, 0.0578], ["Ga", 0.5003, 0.835, 0.0568], ["Ga", 0.5017, 0.3321, 0.0575], ["Ga", 0.6664, 0.6668, 0.058], ["Ga", 0.8325, 0.9995, 0.0567], ["Ga", 0.6668, 0.1669, 0.0565], ["Ga", 0.8329, 0.4993, 0.0577], ["Ga", 0.9999, 0.8338, 0.057], ["Ga", 0.9999, 0.334, 0.057], ["N", 0.0, 0.5, 0.0717], ["N", 0.1667, 0.8333, 0.0717], ["N", 0.0, 0.0, 0.0717], ["N", 0.1667, 0.3333, 0.0717], ["N", 0.3333, 0.6667, 0.0717], ["N", 0.3333, 0.1667, 0.0717], ["N", 0.5, 0.5, 0.0717], ["N", 0.6667, 0.8333, 0.0717], ["N", 0.5, 0.0, 0.0717], ["N", 0.6667, 0.3333, 0.0717], ["N", 0.8333, 0.6667, 0.0717], ["N", 0.8333, 0.1667, 0.0717], ["Ga", 0.0, 0.5, 0.115], ["Ga", 0.1667, 0.8333, 0.115], ["Ga", 0.0, 0.0, 0.115], ["Ga", 0.1667, 0.3333, 0.115], ["Ga", 0.3333, 0.6667, 0.115], ["Ga", 0.3333, 0.1667, 0.115], ["Ga", 0.5, 0.5, 0.115], ["Ga", 0.6667, 0.8333, 0.115], ["Ga", 0.5, 0.0, 0.115], ["Ga", 0.6667, 0.3333, 0.115], ["Ga", 0.8333, 0.6667, 0.115], ["Ga", 0.8333, 0.1667, 0.115], ["N", 0.1667, 0.6667, 0.1292], ["N", 0.3333, 1.0, 0.1292], ["N", 0.1667, 0.1667, 0.1292], ["N", 0.3333, 0.5, 0.1292], ["N", 0.5, 0.8333, 0.1292], ["N", 0.5, 0.3333, 0.1292], ["N", 0.6667, 0.6667, 0.1292], ["N", 0.8333, 1.0, 0.1292], ["N", 0.6667, 0.1667, 0.1292], ["N", 0.8333, 0.5, 0.1292], ["N", 0.0, 0.8333, 0.1292], ["N", 1.0, 0.3333, 0.1292], ["Ga", 0.1667, 0.6667, 0.1726], ["Ga", 0.3333, 1.0, 0.1726], ["Ga", 0.1667, 0.1667, 0.1726], ["Ga", 0.3333, 0.5, 0.1726], ["Ga", 0.5, 0.8333, 0.1726], ["Ga", 0.5, 0.3333, 0.1726], ["Ga", 0.6667, 0.6667, 0.1726], ["Ga", 0.8333, 1.0, 0.1726], ["Ga", 0.6667, 0.1667, 0.1726], ["Ga", 0.8333, 0.5, 0.1726], ["Ga", 0.0, 0.8333, 0.1726], ["Ga", 1.0, 0.3333, 0.1726], ["N", 0.0, 0.5, 0.1867], ["N", 0.1667, 0.8333, 0.1867], ["N", 0.0, 0.0, 0.1867], ["N", 0.1667, 0.3333, 0.1867], ["N", 0.3333, 0.6667, 0.1867], ["N", 0.3333, 0.1667, 0.1867], ["N", 0.5, 0.5, 0.1867], ["N", 0.6667, 0.8333, 0.1867], ["N", 0.5, 0.0, 0.1867], ["N", 0.6667, 0.3333, 0.1867], ["N", 0.8333, 0.6667, 0.1867], ["N", 0.8333, 0.1667, 0.1867], ["Ga", 0.0, 0.5, 0.2301], ["Ga", 0.1667, 0.8333, 0.2301], ["Ga", 0.0, 0.0, 0.2301], ["Ga", 0.1667, 0.3333, 0.2301], ["Ga", 0.3333, 0.6667, 0.2301], ["Ga", 0.3333, 0.1667, 0.2301], ["Ga", 0.5, 0.5, 0.2301], ["Ga", 0.6667, 0.8333, 0.2301], ["Ga", 0.5, 0.0, 0.2301], ["Ga", 0.6667, 0.3333, 0.2301], ["Ga", 0.8333, 0.6667, 0.2301], ["Ga", 0.8333, 0.1667, 0.2301], ["N", 0.1667, 0.6667, 0.2443], ["N", 0.3333, 1.0, 0.2443], ["N", 0.1667, 0.1667, 0.2443], ["N", 0.3333, 0.5, 0.2443], ["N", 0.5, 0.8333, 0.2443], ["N", 0.5, 0.3333, 0.2443], ["N", 0.6667, 0.6667, 0.2443], ["N", 0.8333, 1.0, 0.2443], ["N", 0.6667, 0.1667, 0.2443], ["N", 0.8333, 0.5, 0.2443], ["N", 0.0, 0.8333, 0.2443], ["N", 1.0, 0.3333, 0.2443], ["H", 0.3333, 1.0, 0.2669], ["H", 0.1667, 0.1667, 0.2669], ["H", 0.3333, 0.5, 0.2669], ["H", 0.5, 0.8333, 0.2669], ["H", 0.6667, 0.6667, 0.2669], ["H", 0.6667, 0.1667, 0.2669], ["H", 0.8333, 0.5, 0.2669], ["H", 0.0, 0.8333, 0.2669], ["H", 1.0, 0.3333, 0.2669], ["O", 0.6691, 0.796, 0.7648], ["Be", 0.8662, 0.656, 0.8322], ["Be", 0.8721, 0.9244, 0.8215], ["O", 0.4331, 0.7695, 0.8698], ["Be", 0.3857, 0.8213, 0.8348], ["O", 0.0326, 0.3615, 0.7016], ["O", 0.6496, 0.249, 0.8524], ["Be", 0.4786, 0.0006, 0.9232], ["O", 0.5702, 0.0458, 0.8849], ["Ga", 0.7279, 0.6787, 0.7824], ["O", 0.1486, 0.2925, 0.9582], ["Be", 0.4992, 0.7157, 0.8464], ["Ga", 0.6695, 0.0963, 0.6818], ["Be", 0.3278, 0.0191, 0.9493], ["Ga", 0.9924, 0.6031, 0.8859], ["Be", 0.0237, 0.8534, 0.6721], ["Be", 0.9339, 0.308, 0.6747], ["O", 0.5044, 0.0229, 0.66], ["O", 0.1714, 0.6808, 0.9031], ["Be", 0.2761, 0.7254, 0.8762], ["O", 0.857, 0.5366, 0.9136], ["O", 0.2269, 0.7455, 0.846], ["Be", 0.5875, 0.5346, 0.8348], ["O", 0.9835, 0.7381, 0.8608], ["O", 0.4704, 0.8884, 0.7614], ["Be", 0.8575, 0.1963, 0.8204], ["Be", 0.5624, 0.4343, 0.677], ["O", 0.649, 0.9848, 0.7134], ["Ga", 0.4947, 0.7521, 0.779], ["Be", 0.3511, 0.577, 0.7297], ["O", 0.231, 0.6391, 0.7247], ["Be", 0.3518, 0.7393, 0.6972], ["O", 0.2048, 0.8607, 0.9606], ["O", 0.028, 0.8416, 0.7088], ["O", 0.9194, 0.9533, 0.854], ["O", 0.041, 0.0025, 0.6621], ["Be", 0.4104, 0.4921, 0.7879], ["Be", 0.6504, 0.2564, 0.8183], ["O", 0.3769, 0.1108, 0.8581], ["O", 0.3292, 0.304, 0.9059], ["Be", 0.6614, 0.3903, 0.8626], ["O", 0.097, 0.0018, 0.7697], ["Be", 0.1744, 0.1432, 0.6733], ["O", 0.789, 0.6252, 0.9612], ["O", 0.3888, 0.5768, 0.7631], ["Be", 0.3008, 0.0541, 0.888], ["Be", 0.0212, 0.3427, 0.8549], ["O", 0.4868, 0.0464, 0.9588], ["Ga", 0.7023, 0.7388, 0.8866], ["Ga", 0.8736, 0.6756, 0.7211], ["Be", 0.4929, 0.6658, 0.6751], ["Be", 0.4855, 0.4105, 0.8899], ["Ga", 0.6765, 0.8325, 0.7232], ["O", 0.8355, 0.1561, 0.6621], ["O", 0.4793, 0.7052, 0.7102], ["O", 0.6938, 0.9012, 0.8911], ["O", 0.5223, 0.3576, 0.7075], ["O", 0.3212, 0.1413, 0.6624], ["O", 0.8436, 0.7742, 0.8133], ["Be", 0.4423, 0.1828, 0.7697], ["O", 0.5615, 0.5425, 0.7994], ["O", 0.2801, 0.4128, 0.8081], ["O", 0.1278, 0.7672, 0.7677], ["Be", 0.5067, 0.0811, 0.8569], ["O", 0.3458, 0.0143, 0.915], ["O", 0.4707, 0.4575, 0.9623], ["O", 0.3358, 0.0151, 0.7759], ["O", 0.4447, 0.7361, 0.8171], ["Be", 0.989, 0.489, 0.8273], ["Be", 0.106, 0.7644, 0.8336], ["O", 0.4705, 0.9817, 0.8283], ["Ga", 0.3495, 0.3068, 0.7233], ["Ga", 0.6122, 0.0622, 0.7462], ["O", 0.7237, 0.5194, 0.8422], ["O", 0.4996, 0.2158, 0.8064], ["Be", 0.9401, 0.9548, 0.9262], ["O", 0.6507, 0.795, 0.6626], ["Be", 0.4737, 0.7637, 0.9463], ["O", 0.8566, 0.0513, 0.8067], ["O", 0.3241, 0.669, 0.9602], ["O", 0.6023, 0.3725, 0.8943], ["O", 0.1481, 0.0234, 0.878], ["Ga", 0.1855, 0.6992, 0.9436], ["O", 0.9784, 0.6146, 0.8135], ["Be", 0.1677, 0.9156, 0.7845], ["O", 0.6053, 0.7596, 0.9599], ["Ga", 0.6276, 0.6106, 0.9457], ["O", 0.746, 0.3623, 0.958], ["O", 0.8685, 0.7316, 0.6597], ["O", 0.0191, 0.3623, 0.8183], ["O", 0.5038, 0.5242, 0.6638], ["O", 0.4773, 0.8591, 0.923], ["Be", 0.7482, 0.7411, 0.6742], ["O", 0.8465, 0.6387, 0.7613], ["O", 0.9614, 0.4703, 0.7625], ["O", 0.1698, 0.2881, 0.6633], ["O", 0.2467, 0.1812, 0.8248], ["Be", 0.2119, 0.0373, 0.8417], ["O", 0.9703, 0.0092, 0.9579], ["O", 0.7762, 0.2675, 0.8035], ["O", 0.1574, 0.9131, 0.8201], ["O", 0.8832, 0.9861, 0.7344], ["Be", 0.5997, 0.2791, 0.717], ["O", 0.5526, 0.1911, 0.7456], ["Ga", 0.2019, 0.1812, 0.7847], ["O", 0.6087, 0.6743, 0.8513], ["O", 0.0134, 0.5679, 0.961], ["O", 0.7338, 0.7112, 0.7079], ["Be", 0.9914, 0.164, 0.9476], ["Ga", 0.3265, 0.9815, 0.6754], ["O", 0.3083, 0.1459, 0.962], ["Be", 0.4127, 0.2385, 0.835], ["Be", 0.1686, 0.3621, 0.6927], ["Be", 0.5457, 0.8922, 0.8915], ["Be", 0.9813, 0.6227, 0.7768], ["Ga", 0.0522, 0.9938, 0.7295], ["Be", 0.7913, 0.2597, 0.9419], ["Be", 0.7151, 0.1921, 0.8786], ["Ga", 0.1565, 0.1963, 0.888], ["Ga", 0.8541, 0.0447, 0.8769], ["Be", 0.8615, 0.5344, 0.9484], ["O", 0.2921, 0.43, 0.7144], ["O", 0.3575, 0.6807, 0.6644], ["Be", 0.846, 0.3198, 0.7725], ["Ga", 0.3162, 0.3024, 0.9462], ["O", 0.708, 0.2672, 0.6975], ["O", 0.8545, 0.1906, 0.858], ["O", 0.4459, 0.3885, 0.8511], ["O", 0.3483, 0.8895, 0.7073], ["O", 0.9876, 0.1133, 0.9099], ["O", 0.3667, 0.2733, 0.763], ["Be", 0.2809, 0.3438, 0.8382], ["O", 0.9909, 0.4701, 0.8613], ["O", 0.1521, 0.3156, 0.8611], ["Ga", 0.0341, 0.5033, 0.7238], ["Ga", 0.9001, 0.0944, 0.7666], ["Ga", 0.2857, 0.8266, 0.7458], ["O", 0.1596, 0.8418, 0.6599], ["O", 0.8002, 0.18, 0.7551], ["O", 0.8869, 0.8316, 0.9043], ["O", 0.5725, 0.5839, 0.9073], ["Be", 0.8029, 0.4241, 0.6793], ["Be", 0.4189, 0.0422, 0.8051], ["Be", 0.7265, 0.3834, 0.912], ["O", 0.0827, 0.2464, 0.7735], ["Be", 0.9854, 0.8783, 0.8743], ["O", 0.8971, 0.5357, 0.7057], ["O", 0.1923, 0.145, 0.7096], ["O", 0.9187, 0.4208, 0.6579], ["Be", 0.1292, 0.3622, 0.7977], ["O", 0.7702, 0.2684, 0.9088], ["O", 0.6799, 0.4248, 0.6599], ["O", 0.864, 0.1875, 0.9578]]}, "definitions": "The barrier for holes is the channel's valence edge less the insulator's, and that for electrons is the insulator's conduction edge less the channel's. By our own rule, the glass's valence edge passes over one filled level for every 20 anions, which in oxides usually puts it 0.2 to 0.7 eV under the highest, and with nitrogen can put it further. Its conduction edge passes over up to as many empty levels that are spread over fewer than ten atoms.", "run_times": ["r²SCAN and HSE06 on the channel's crystal (4 atoms): 11 s on 16 vCPUs (Intel Xeon).", "melt, quench and vibrations of the glass with PET-MAD, 6 runs (142 atoms): 1,276 to 2,958 s each on 4 vCPUs (AMD EPYC, Intel Xeon).", "r²SCAN relaxation of the glass in the DFT code, 6 runs (142 atoms): 144 to 453 s each on 16 vCPUs (AMD EPYC).", "levels of the glass in the DFT code, once with HSE06 and twice with dielectric-dependent PBE0, 6 runs (142 atoms): 230 to 778 s each on 16 vCPUs (AMD EPYC, Intel Xeon).", "melt and quench of the insulator on the channel with PET-MAD, 10 runs (321 atoms): 664 to 4,198 s each on 16 vCPUs (AMD EPYC, Intel Xeon).", "r²SCAN relaxation of the stack in the DFT code, 10 runs (411 atoms): 294 to 459 s each on 16 vCPUs (AMD EPYC, Intel Xeon)."]}